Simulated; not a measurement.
{"formula": "TlCuSe2", "space_group": "I-42d", "property": "relaxed structure and ground state", "method": {"name": "vdW-DF2", "program": "VASP 6.6.1", "in_general": "The crystal is relaxed with density functional theory in VASP, a plane-wave PAW code, using vdW-DF2, a nonlocal van der Waals functional, with spin. DFT starts from a learned potential's guess (PET-MAD or PET-OMat) where that lies near the starting structure, and from the starting structure too where the guess goes far. A few collinear magnetic orders are tried wherever a moment survives, and the relaxation keeps the starting symmetry unless such an order lowers it. All this is at 0 K, for perfectly ordered crystals, without zero-point energy, spin–orbit coupling or a Hubbard U. VASP gives the energies, forces and stresses, and our own optimiser moves the atoms and the cell, with the stress corrected for the finite cutoff."}, "values": {"volume_Å3_per_atom": 29.73, "density_g_per_cm3": 5.95, "formation_energy_eV_per_atom": -0.242, "band_gap_eV": 0.0, "magnetic_order": "none"}, "structure": {"cell": {"a": 6.18, "c": 12.458}, "sites": [["Tl", "4a", 0, 0, 0], ["Cu", "4b", 0, 0, 0.5], ["Se", "8d", 0.3013, 0.25, 0.125]], "relaxed_in": "vdW-DF2", "starting_structure": "a measured one from the Crystallography Open Database", "before_relaxation": {"space_group": "I-42d", "cell": {"a": 5.844, "c": 11.623}, "sites": [["Tl", "4a", 0, 0, 0], ["Cu", "4b", 0, 0, 0.5], ["Se", "8d", 0.27, 0.25, 0.125]]}}, "measured": ["Measured at an unlisted temperature: a = 5.844 Å and c = 11.623 Å (Hahn et al., Zeitschrift für anorganische und allgemeine Chemie 271, 153, 1953; COD 1542209). The relaxed volume is 19.9% larger. In the measured cell, the relaxed fractional coordinates put every atom within 0.19 Å of its measured place."], "notes_on_the_results": {"notes": ["Relaxed TlCuSe₂: space group I-42d, 8 atoms in the primitive cell, 29.73 Å³ per atom, 5.95 g/cm³", "Neighbours: Tl has 4 Se at 2.88 Å [TlSe₄ tetrahedron, angles 107 to 114°]. Cu has 4 Se at 2.51 Å [CuSe₄ tetrahedron, angles 103 to 113°]. Se has 2 Cu at 2.51 Å (122° apart) and 2 Tl at 2.88 Å.", "DFT ends in this structure both from the starting structure and from a learned potential's guess.", "Formation energy: −0.242 eV per atom, from hcp Tl (space group P6_3/mmc), fcc Cu (space group Fm-3m) and trigonal Se (space group P3_121).", "Magnetism: no moments. No lower state came from starting with parallel spins.", "Band gap (vdW-DF2): none, as the valence and conduction bands overlap, by at least 0.20 eV. The density of states at the Fermi level, averaged over about 0.1 eV, is 0.22 per eV per atom."]}, "run_times": {"this_calculation": ["VASP, vdW-DF2 single point, 5 runs (8 atoms): from 30 s (32 k-points, spin-polarised, light settings) to 2.4 min (5×5×5 k-mesh, spin-polarised, light settings) on 16 vCPUs (AMD EPYC), summing to 7.0 min.", "The learned potential PET-OMat, finite-difference Hessian to precondition DFT's relaxation, 3 runs (8 atoms): 7 to 8 s each on 4 vCPUs (Intel Xeon), summing to 23 s.", "VASP, vdW-DF2 relaxation, 3 runs (8 atoms): from 2.3 min (32 k-points, 3 steps) to 3.5 min (36 k-points, 7 steps) on 16 vCPUs (AMD EPYC), summing to 8.4 min.", "VASP, vdW-DF2 single point with band energies (8 atoms, 200 k-points, bands at 264 k-points): 5.0 min on 16 vCPUs (AMD EPYC).", "Together these used 5.5 vCPU-hours."]}}